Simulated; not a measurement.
{"property": "hyperfine couplings of a paramagnetic defect, as ESR and ENDOR would see them", "host": "4H-SiC", "formula": "SiC", "defect": "Zn on a site of Si", "symbol": "Zn_Si", "charge": -1, "spin_S": "1/2", "lies_on": "the hexagonal site of Si", "method": "Every coupling is calculated by DFT, and not measured, in the plane-wave PAW program VASP 6.6.1 (a patched build), with the tensors as in Szász, Hornos, Marsman and Gali (Phys. Rev. B 88, 075202). Each is under its method's name: the screened hybrid HSE06; DD-PBE0, an unscreened hybrid with a share of 1/ε∞ = 0.151 of exact exchange (with ε∞ from r²SCAN in our DFT code); the meta-GGA r²SCAN; or the GGA PBEsol. With less exact exchange a trapped carrier tends to spread further. The cell has 160 sites, on r²SCAN's lattice from our DFT code, with the Γ point alone, a cutoff of 400 eV and the PAW files C, Si_GW and Zn_GW. The starting structure and the spin came from an earlier search over sites, shapes and spins, in r²SCAN and HSE06 in our DFT code. HSE06 relaxed it at that spin, aiming at forces under 0.05 eV/Å. Each method was then made self-consistent at that one structure and spin, from HSE06's orbitals. To show the one k-point's error, which is probably smaller in the hybrids, PBEsol was also run on a 2×2×2 Monkhorst–Pack mesh. The contact term includes VASP's perturbative term for the core's polarisation at C, which VASP finds with a GGA's potential in every method. It leaves out the frozen core's polarisation at Si and Zn. The calculation is scalar-relativistic, with no spin–orbit coupling, and so has no g shift and no orbital term. It has no vibrations either. Nuclear spins, moments and abundances are from EasySpin's table, after Stone (IAEA INDC(NDS)-0658 and 0650). For Zn the quadrupole moment is from Stone's later table (INDC(NDS)-0833).", "lab_check": "For nuclei other than transition-metal guests' own, the method passed its check against 73 measured couplings of 45 centres: HSE06's median error in a coupling's size was 7%, with 65 within 30%. DD-PBE0's was 7%, r²SCAN's 10% and PBEsol's 19%. HSE06's median error in 16 measured quadrupole couplings' sizes was 8%, and 58 of 71 centres had the point group of their source's model. Signs weren't checked, and many of the measured values were read from abstracts or from others' tables. Another 8 measured centres have no finished calculation.", "known_error": "In tests in HSE06 on a few centres, the largest coupling of the atom with the most spin changed by up to 7% in a cell twice as large (5 centres, in SiC, AlN, Si₃N₄ and HfO₂), by up to 3% with a higher cutoff and finer grids (9 centres), and by under 1% when relaxed further (10). In the first two of those tests, weaker couplings changed by up to 11% and 6%. All of those were at the Γ point. For five more centres in smaller cells of InGaZnO₄, In₂O₃ and ZnO, three of them at a mean-value point, the higher cutoff and finer grids changed none by over 4%. In narrower gaps the spin reaches further, and the errors are larger: for Se⁺ in Si, in PBEsol, 512 sites on a mesh changed the nearest Si's coupling by about 20%, and a weaker one by over a factor of two. Each PAW file was tested on a few small radicals or free ions, against all-electron X2C in PySCF in the same functional, with the coupling's operator by our own code. Each isotope below has VASP's error in a for the worst test with s-like spin, and for the worst with pure p or d spin, whose a comes from polarisation alone, where there was such a test. Those errors are percentages of the all-electron HSE06 value, and a positive one lies on the side away from zero. With p or d spin, much of r²SCAN's and PBEsol's difference from HSE06 in a is this error in the core's treatment, so b and the atoms' spins compare the functionals more fairly. The field gradients weren't tested in that way. Quadrupole couplings of B, Zn, Ga, Ge and In may be somewhat off. Searching 47 defects again, with three times the random moves, found a state that was over 0.1 eV lower at 5 of their 154 stable charges (3%), all in oxides.", "definitions": "Couplings are for H = S·A·I, with the state's whole spin S, and include the sign of the isotope's magnetic moment. The isotropic part a is the contact term. The axial part b is half of the dipolar principal value of largest size, so an axial tensor has a + 2b along its axis and a − b across it. At g = 2, 28.0 MHz splits a line by 1 mT. Vzz is the electric field gradient's principal value of largest size, and η is |Vxx − Vyy|/|Vzz|. In the methods other than HSE06, b and Vzz are from the principal values whose axes lie nearest to HSE06's. An atom's spin is the net spin, in electrons, of all the space that is nearer to it than to any other atom, so a vacancy's is shared among its neighbours. The parts by angular momentum are those within its PAW sphere, which misses much of a diffuse orbital and can take in some of a neighbour's. Places are in Å from the defect's middle. They and the axes are in the Cartesian frame of the primitive cell below. A small v is a vacancy.", "notes": ["In PBEsol the spin has clearly less symmetry than the point group given, so the values there are means over unlike nuclei or directions."], "structure_in_HSE06": {"in_words": "One Zn lies on a 4-fold site of Si, with 4 C at 2.00 to 2.17 Å.", "atoms_as_element_x_y_z_spin": ["Zn 0.00 0.00 0.00 0.08", "C -1.66 -0.86 -0.72 0.07", "C 0.01 0.09 2.01 0.03", "C 1.68 -0.85 -0.73 0.07", "C 0.02 2.04 -0.74 0.48"]}, "spin_on_all_atoms_by_element": {"HSE06": {"C": 0.89, "Si": 0.04, "Zn": 0.07}, "DD-PBE0": {"C": 0.87, "Si": 0.05, "Zn": 0.08}, "r²SCAN": {"C": 0.89, "Si": 0.04, "Zn": 0.08}, "PBEsol": {"C": 0.84, "Si": 0.08, "Zn": 0.08}, "PBEsol on the mesh": {"C": 0.83, "Si": 0.08, "Zn": 0.08}}, "isotopes": {"⁶⁷Zn": {"I": "5/2", "γ/2π_MHz/T": 2.669, "Q_barn": 0.122, "natural_abundance_percent": 4.1, "tests_on_radicals": {"with s-like spin": {"all_electron_a_in_HSE06_MHz": 577, "VASP's_error_percent": {"HSE06": -2, "r²SCAN": -1, "PBEsol": 0}}, "VASP's_error_in_b_in_HSE06_percent": 3}}, "¹³C": {"I": "1/2", "γ/2π_MHz/T": 10.708, "natural_abundance_percent": 1.07, "tests_on_radicals": {"with s-like spin": {"all_electron_a_in_HSE06_MHz": 288, "VASP's_error_percent": {"HSE06": 1, "r²SCAN": 9, "PBEsol": 5}}, "with pure p spin": {"all_electron_a_in_HSE06_MHz": 83.2, "VASP's_error_percent": {"HSE06": 5, "r²SCAN": 40, "PBEsol": 19}}, "VASP's_error_in_b_in_HSE06_percent": 3}}, "²⁹Si": {"I": "1/2", "γ/2π_MHz/T": -8.465, "natural_abundance_percent": 4.6832, "tests_on_radicals": {"with s-like spin": {"all_electron_a_in_HSE06_MHz": -416, "VASP's_error_percent": {"HSE06": 1, "r²SCAN": -5, "PBEsol": 2}}, "with pure p spin": {"all_electron_a_in_HSE06_MHz": -145, "VASP's_error_percent": {"HSE06": 3, "r²SCAN": -15, "PBEsol": 8}}, "VASP's_error_in_b_in_HSE06_percent": -1}}}, "about_the_shells": "No symmetry was imposed on the runs. The approximate point group has those of the crystal's operations that keep the nearby atoms within 0.07 Å (0.2 Å in a flexible network, if its bonds match), and the main spins and their couplings within 15%, in HSE06 or on a mesh if one was run. Spins and tensors are averaged over it, since the supercell and its k-point often have less symmetry than the defect. Where they split like nuclei by more than that, the group found is too low. A shell is the nuclei of one element that lie about as far from the defect's middle and whose principal values match within about 5% of the largest, by symmetry or by chance. Its values are their mean, and its place, neighbours and axis are those of one of them. Only the defect's own atoms, those with the most spin and the most strongly coupled are given, and none that lies nearly as close to the defect's image in the next cell. The values are for one frozen structure, whose spin can be gathered on fewer atoms than ESR finds. A real centre that hops or tunnels between like distortions shows their average, and one on another of the host's sites may differ.", "approximate_point_group": "Cs", "shells": [{"nucleus": "⁶⁷Zn", "count": 1, "role": "the defect's own", "place_Å": "0.00 0.00 0.00", "from_the_nearest_atom_with_the_most_spin_Å": 2.17, "neighbours": "4 C at 2.00 to 2.17 Å", "spin_on_each_atom": {"HSE06": 0.075, "DD-PBE0": 0.077, "r²SCAN": 0.077, "PBEsol": 0.078, "PBEsol on the mesh": 0.083}, "spin_in_its_sphere_in_HSE06": {"s": -0.007, "p": 0.045, "d": 0.032}, "isotropic_a_MHz": {"HSE06": -36.9, "DD-PBE0": -30.3, "r²SCAN": -33.1, "PBEsol": -12.5, "PBEsol on the mesh": -12.0}, "axial_b_MHz": {"HSE06": 10.9, "DD-PBE0": 10.6, "r²SCAN": 10.8, "PBEsol": 9.42, "PBEsol on the mesh": 9.44}, "principal_values_in_HSE06_MHz": [-49.2, -46.5, -15.1], "axis_of_b_in_HSE06": "0.00 0.97 -0.25", "quadrupole_coupling_eQVzz/h_MHz": {"HSE06": 37.4, "DD-PBE0": 36.0, "r²SCAN": 36.2, "PBEsol": 31.8, "PBEsol on the mesh": 31.9}, "η_in_HSE06": 0.07}, {"nucleus": "¹³C", "count": 1, "role": "the one with the most spin in HSE06", "place_Å": "0.02 2.04 -0.74", "neighbours": "3 Si at 1.85 to 1.86 Å and 1 Zn at 2.17 Å", "spin_on_each_atom": {"HSE06": 0.482, "DD-PBE0": 0.441, "r²SCAN": 0.445, "PBEsol": 0.348, "PBEsol on the mesh": 0.349}, "spin_in_its_sphere_in_HSE06": {"s": 0.016, "p": 0.258}, "isotropic_a_MHz": {"HSE06": 52.6, "DD-PBE0": 44.2, "r²SCAN": 78.3, "PBEsol": 31.4, "PBEsol on the mesh": 32.9}, "core's_part_of_a_in_HSE06_MHz": -52.9, "axial_b_MHz": {"HSE06": 45.4, "DD-PBE0": 41.8, "r²SCAN": 43.5, "PBEsol": 32.5, "PBEsol on the mesh": 32.7}, "principal_values_in_HSE06_MHz": [143, 7.47, 6.84], "axis_of_b_in_HSE06": "0.00 0.96 -0.28"}, {"nucleus": "²⁹Si", "count": 2, "place_Å": "-1.55 2.74 -0.02", "from_the_nearest_atom_with_the_most_spin_Å": 1.86, "neighbours": "4 C at 1.86 to 1.90 Å", "spin_on_each_atom": {"HSE06": 0.005, "DD-PBE0": 0.006, "r²SCAN": 0.004, "PBEsol": 0.009, "PBEsol on the mesh": 0.009}, "spin_in_its_sphere_in_HSE06": {"s": -0.003, "p": -0.005, "d": 0.009}, "isotropic_a_MHz": {"HSE06": 26.5, "DD-PBE0": 23.1, "r²SCAN": 23.9, "PBEsol": 15.9, "PBEsol on the mesh": 14.1}, "axial_b_MHz": {"HSE06": -0.71, "DD-PBE0": -0.73, "r²SCAN": -0.7, "PBEsol": -0.71, "PBEsol on the mesh": -0.45}, "principal_values_in_HSE06_MHz": [27.9, 26.5, 25.1]}, {"nucleus": "²⁹Si", "count": 1, "place_Å": "0.01 1.86 -2.59", "from_the_nearest_atom_with_the_most_spin_Å": 1.85, "neighbours": "4 C at 1.85 to 1.89 Å", "spin_on_each_atom": {"HSE06": 0.003, "DD-PBE0": 0.004, "r²SCAN": 0.001, "PBEsol": 0.006, "PBEsol on the mesh": 0.006}, "spin_in_its_sphere_in_HSE06": {"s": -0.003, "p": -0.007, "d": 0.008}, "isotropic_a_MHz": {"HSE06": 23.6, "DD-PBE0": 20.5, "r²SCAN": 21.5, "PBEsol": 14.5, "PBEsol on the mesh": 14.4}, "axial_b_MHz": {"HSE06": 0.33, "DD-PBE0": 0.22, "r²SCAN": 0.3, "PBEsol": -0.13, "PBEsol on the mesh": -0.21}, "principal_values_in_HSE06_MHz": [24.2, 23.4, 23.0], "axis_of_b_in_HSE06": "0.00 0.98 -0.19"}, {"nucleus": "¹³C", "count": 2, "place_Å": "-1.53 4.53 -0.67", "from_the_nearest_atom_with_the_most_spin_Å": 2.93, "neighbours": "4 Si at 1.89 to 1.90 Å", "spin_on_each_atom": {"HSE06": 0.053, "DD-PBE0": 0.054, "r²SCAN": 0.055, "PBEsol": 0.054, "PBEsol on the mesh": 0.048}, "spin_in_its_sphere_in_HSE06": {"s": 0.003, "p": 0.033}, "isotropic_a_MHz": {"HSE06": 11.2, "DD-PBE0": 9.8, "r²SCAN": 14.6, "PBEsol": 7.85, "PBEsol on the mesh": 10.4}, "core's_part_of_a_in_HSE06_MHz": -6.64, "axial_b_MHz": {"HSE06": 6.04, "DD-PBE0": 6.09, "r²SCAN": 6.25, "PBEsol": 5.93, "PBEsol on the mesh": 5.07}, "principal_values_in_HSE06_MHz": [23.3, 5.29, 5.02], "axis_of_b_in_HSE06": "-0.28 0.95 -0.14"}, {"nucleus": "¹³C", "count": 2, "place_Å": "-1.66 -0.86 -0.72", "from_the_nearest_atom_with_the_most_spin_Å": 3.35, "neighbours": "3 Si at 1.82 to 1.83 Å and 1 Zn at 2.00 Å", "spin_on_each_atom": {"HSE06": 0.068, "DD-PBE0": 0.071, "r²SCAN": 0.07, "PBEsol": 0.074, "PBEsol on the mesh": 0.067}, "spin_in_its_sphere_in_HSE06": {"s": 0.003, "p": 0.039}, "isotropic_a_MHz": {"HSE06": 7.46, "DD-PBE0": 6.32, "r²SCAN": 10.4, "PBEsol": 5.01, "PBEsol on the mesh": 5.31}, "core's_part_of_a_in_HSE06_MHz": -8.05, "axial_b_MHz": {"HSE06": 7.12, "DD-PBE0": 7.38, "r²SCAN": 7.37, "PBEsol": 7.24, "PBEsol on the mesh": 6.27}, "principal_values_in_HSE06_MHz": [21.7, 0.57, 0.09], "axis_of_b_in_HSE06": "0.55 0.83 0.07"}, {"nucleus": "¹³C", "count": 1, "place_Å": "0.01 3.65 -3.20", "from_the_nearest_atom_with_the_most_spin_Å": 2.94, "neighbours": "4 Si at 1.88 to 1.89 Å", "spin_on_each_atom": {"HSE06": 0.036, "DD-PBE0": 0.035, "r²SCAN": 0.037, "PBEsol": 0.035, "PBEsol on the mesh": 0.038}, "spin_in_its_sphere_in_HSE06": {"s": 0.002, "p": 0.021}, "isotropic_a_MHz": {"HSE06": 9.99, "DD-PBE0": 8.71, "r²SCAN": 11.7, "PBEsol": 6.58, "PBEsol on the mesh": 7.39}, "core's_part_of_a_in_HSE06_MHz": -4.21, "axial_b_MHz": {"HSE06": 4.01, "DD-PBE0": 3.96, "r²SCAN": 4.13, "PBEsol": 3.75, "PBEsol on the mesh": 4.1}, "principal_values_in_HSE06_MHz": [18.0, 6.13, 5.84], "axis_of_b_in_HSE06": "0.00 0.83 -0.55"}, {"nucleus": "¹³C", "count": 2, "place_Å": "3.09 -3.48 -0.67", "from_the_nearest_atom_with_the_most_spin_Å": 6.32, "neighbours": "4 Si at 1.88 to 1.90 Å", "spin_on_each_atom": {"HSE06": 0.022, "DD-PBE0": 0.024, "r²SCAN": 0.025, "PBEsol": 0.028, "PBEsol on the mesh": 0.023}, "spin_in_its_sphere_in_HSE06": {"s": 0.001, "p": 0.014}, "isotropic_a_MHz": {"PBEsol": 3.63, "PBEsol on the mesh": 5.98}, "core's_part_of_a_in_HSE06_MHz": -2.92, "axial_b_MHz": {"HSE06": 2.64, "DD-PBE0": 2.87, "r²SCAN": 2.94, "PBEsol": 3.17, "PBEsol on the mesh": 2.4}, "principal_values_in_HSE06_MHz": [9.13, 1.21, 1.18], "axis_of_b_in_HSE06": "-0.57 0.82 0.05"}], "agreement_between_methods": {"about": "Each is against HSE06. The overlap is 1 − Σ|s − s′|/Σ(|s| + |s′|) over all atoms, and is 1 where their spins are the same. The counts and the mean are over the shells above that have a principal value of 5 MHz or more in HSE06, and the mean is of the changes' sizes, in the principal value whose axis lies nearest to that of HSE06's largest.", "DD-PBE0": {"overlap_of_the_atoms'_spins": 0.96, "shells_with_the_same_sign_of_a": "8 of 8", "same_strongest_shell": true, "mean_change_in_the_largest_principal_value_percent": 9}, "r²SCAN": {"overlap_of_the_atoms'_spins": 0.96, "shells_with_the_same_sign_of_a": "8 of 8", "same_strongest_shell": true, "mean_change_in_the_largest_principal_value_percent": 15}, "PBEsol": {"overlap_of_the_atoms'_spins": 0.86, "shells_with_the_same_sign_of_a": "8 of 8", "same_strongest_shell": true, "mean_change_in_the_largest_principal_value_percent": 28}}, "host_crystal": {"space_group": "P6_3mc", "primitive_cell_Å": ["3.0779 0.0000 0.0000", "-1.5390 2.6655 0.0000", "0.0000 0.0000 10.0772"], "supercell_matrix": [[0, 4, 0], [2, -1, -1], [-5, -2, 0]], "nearest_image_Å": 12.3}, "run_times": ["a rough start in PBEsol or PBEsol+U, an HSE06 relaxation, and the couplings in HSE06 and then in the three other methods, and in PBEsol on a mesh, in VASP (160 atoms): 3,637 s on 16 vCPUs (AMD EPYC)."]}